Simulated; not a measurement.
{"formula": "NiPaSn2S5", "space_group": "Cmc2_1", "property": "electric field gradients and quadrupole couplings", "method": {"name": "r²SCAN+rVV10", "program": "our DFT code", "known_error": "In our tests on 74 crystals, none a known magnet or with a U, 83 quadrupole couplings lay typically 10% from the measured ones, but small ones can be far off, and in four salts with nearly degenerate d orbitals Fe's Mössbauer splittings were mostly 1.6 to 3 times too large."}, "notes": ["The gradients are for atoms at rest. Vzz is the tensor's principal value of largest size. A coupling is the size of eQVzz/h, for the isotope's tabulated quadrupole moment Q (Stone, IAEA, INDC(NDS)-0833, 2021). A site's number counts its element's sites in the structure's order.", "Spin–orbit coupling is left out, which can move the gradients at and beside Pa and Sn. In our tests it moved some heavy elements' by next to nothing, and Bi's in Bi₂Se₃ by over half.", "The gradient at Ni is less sure than the known error says. In our repeats of gradients over 0.3 × 10²¹ V/m² that passed our other checks, our DFT code's and VASP's sizes differed by over a quarter at 17 of 48 sites of Ni and 12 of 44 of Ir, against 4% of all others.", "The gradients are those of the magnetic state, whose order, uneven filling of the orbitals or slight distortion can give a site a gradient or an asymmetry that the structure's symmetry forbids. Where it makes a site's atoms differ, the largest is given. An NQR line leaves out the hyperfine field of that order, which would split it.", "The remaining notes are on the crystal's structure and ground state.", "Few compounds of Pa have been made, so a missing competing phase is likelier than usual.", "r²SCAN+rVV10 can choose the wrong magnetic order, or give one to a crystal that really has none."], "caution": "Some of these results are doubtful; see the notes after them.", "structure": {"cell": {"a": 3.961, "b": 16.986, "c": 12.587}, "sites": [["Ni", "4a", 0, 0.0747, 0], ["Pa", "4a", 0, 0.3066, 0.3945], ["Sn", "4a", 0, 0.363, 0.7409], ["Sn", "4a", 0, 0.4205, 0.0734], ["S", "4a", 0, 0.0019, 0.1535], ["S", "4a", 0, 0.1489, 0.3835], ["S", "4a", 0, 0.2008, 0.7494], ["S", "4a", 0, 0.2046, 0.033], ["S", "4a", 0, 0.459, 0.4246]], "relaxed_in": "r²SCAN+rVV10", "starting_structure": "a calculated one from the Alexandria database"}, "values": {"sites": {"Ni": {"Vzz_1e21_V_per_m2": 13.8, "asymmetry": 0.6, "isotope": "61Ni", "quadrupole_coupling_size_MHz": 54.0, "highest_NQR_line_MHz": 28.6}, "Pa": {"Vzz_1e21_V_per_m2": null}, "Sn1": {"Vzz_1e21_V_per_m2": 7.11, "asymmetry": 0.89}, "Sn2": {"Vzz_1e21_V_per_m2": 18.7, "asymmetry": 0.45}, "S1": {"Vzz_1e21_V_per_m2": 3.57, "asymmetry": 0.56, "Vzz_axis": "along a", "isotope": "33S", "quadrupole_coupling_size_MHz": 6.0, "highest_NQR_line_MHz": 3.15}, "S2": {"Vzz_1e21_V_per_m2": -6.68, "asymmetry": 0.27, "Vzz_axis": "towards a neighbouring Pa", "isotope": "33S", "quadrupole_coupling_size_MHz": 11.2, "highest_NQR_line_MHz": 5.67}, "S3": {"Vzz_1e21_V_per_m2": 4.96, "asymmetry": 0.06, "Vzz_axis": "along b (towards a neighbouring Sn)", "isotope": "33S", "quadrupole_coupling_size_MHz": 8.33, "highest_NQR_line_MHz": 4.17}, "S4": {"Vzz_1e21_V_per_m2": 4.66, "asymmetry": 0.35, "Vzz_axis": "along b (towards a neighbouring Ni)", "isotope": "33S", "quadrupole_coupling_size_MHz": 7.83, "highest_NQR_line_MHz": 3.99}, "S5": {"Vzz_1e21_V_per_m2": -2.91, "asymmetry": 0.19, "Vzz_axis": "at 73° to its shortest bond (to Ni)", "isotope": "33S", "quadrupole_coupling_size_MHz": 4.88, "highest_NQR_line_MHz": 2.45}}}, "ground_state": {"method": "r²SCAN+rVV10", "program": "our DFT code", "energy_above_hull_meV_per_atom": 78, "magnetic_order": "antiferromagnetic"}, "notes_on_the_results": {"notes": ["In 10²¹ V/m², Vzz comes out as +30.2 (asymmetry 0.38) at Pa. That isn't given as a value, since the f shell may be partly filled, and this calculation can't be relied on for which of its orbitals are filled.", "By Löwdin's projections, S2's p orbital along the axis of Vzz holds 1.59 electrons, and the two across it 1.47 each on average; S3's p orbital along the axis of Vzz holds 1.44 electrons, and the two across it 1.52 each on average; S4's p orbital along the axis of Vzz holds 1.47 electrons, and the two across it 1.50 each on average. These counts move charge from anions to cations, so they compare only between sites with like neighbours, and to about 0.03 electron. In our tests an imbalance of under 0.2 electron followed the gradient poorly.", "Where the asymmetry is near 1, Vzz's sign and axis say little.", "The remaining notes are on the crystal's structure and ground state.", "Against the structure on which the magnetic orders were first compared, the lowest one's relaxation strains the crystal by up to 1.6% and shifts atoms by up to 0.10 Å.", "The ground state's band edges weren't searched for again with spin–orbit coupling, so its gap with that may be too wide.", "Calculated moments can open a gap as narrow as this crystal's in one that is really a metal, as r²SCAN's do in TaSe₂, though a real gap may also be wider."]}, "run_times": {"this_property": ["Our DFT code, r²SCAN+rVV10 single point with electric field gradients (36 atoms, 48 k-points, spin-polarised): 2.2 min on 16 vCPUs (Intel Xeon).", "Our DFT code, r²SCAN+rVV10 single point (36 atoms, 48 k-points, spin-polarised): 3.1 min on 16 vCPUs (Intel Xeon).", "Together these used 86 vCPU-minutes."]}}